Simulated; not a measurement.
{"formula": "MnN", "space_group": "Fm-3m", "property": "magnetic ground state among collinear orders", "method": {"name": "r²SCAN", "program": "dft", "known_error": "On metals of V to Ni other than oxides and halides in our tests, it told rightly whether a magnet has a net moment or is an antiferromagnet in 82 of 96, made strong magnets' net moments 14% too large on average, and gave moments to 13 of 22 that have no magnetic order."}, "notes": ["The moments are spins alone, and a site's is that within a sphere whose radius is about 0.4 of its atom's shortest bond.", "r²SCAN can give a metal moments that are too large, or that the real one lacks, and can choose the wrong order.", "r²SCAN's large moments on Mn made several metals' volumes over 5% too large in our tests."], "caution": "Some of these results are doubtful; see the notes after them.", "structure": {"cell": {"a": 4.188}, "sites": [["Mn", "4a", 0, 0, 0], ["N", "4b", 0.5, 0.5, 0.5]], "relaxed_in": "r²SCAN", "starting_structure": "a calculated one from the Materials Project"}, "values": {"magnetic_order": "antiferromagnetic", "kind_of_order_is_decided_in_this_method": true, "net_moment_μB_per_formula_unit": 0.0, "site_moments_μB": {"Mn": [3.3, -3.3]}, "list_of_orders": [{"order": "the ground state's order (spins opposed in 2/3 of the Mn–Mn pairs at 2.96 Å and none at 4.19 Å)", "energy_meV_per_magnetic_atom": -120}, {"order": "spins opposed in 2/3 of the Mn–Mn pairs at 2.96 Å and 1/3 at 4.19 Å", "energy_meV_per_magnetic_atom": -8.2}, {"order": "parallel spins", "energy_meV_per_magnetic_atom": 0}, {"order": "spins opposed in 1/3 of the Mn–Mn pairs at 2.96 Å and 1/3 at 4.19 Å", "energy_meV_per_magnetic_atom": 65}, {"order": "spins opposed in half of the Mn–Mn pairs at 2.96 Å and all at 4.19 Å", "energy_meV_per_magnetic_atom": 298}]}, "measured": ["The measured magnetic order is antiferromagnetic, of type I, with moments alternating along c, by neutron diffraction, on a powder (quoted by Meinert et al., arXiv:1501.05162, 2015).", "A real order can be non-collinear, or repeat over a longer distance than any of the few arrangements that are calculated."], "ground_state": {"method": "r²SCAN", "program": "dft", "energy_above_hull_meV_per_atom": 0}, "notes_on_the_results": {"notes": ["By their coarse meshes of k-points, the list's energies can be several meV off.", "Spins are opposed in 2/3 of the Mn–Mn pairs at 2.96 Å and in none at 4.19 Å. The spins form alternating (100) layers, 2.1 Å apart. The pairs that N bridges at over 140° are Mn–N–Mn at 4.19 Å (180°), all parallel.", "This is the lowest state found from six collinear starts. The list's distances and energies, per Mn, are from rougher runs with fewer k-points, on the structure relaxed from parallel spins. With the two compared states relaxed and with the full k-points, this state lies 121 meV per Mn below parallel spins. The list leaves out further states, from +93 up.", "In its magnetic order, a distortion strains the crystal by up to 1.0%, which is averaged out in the structure that is given. Before that averaging, Mn has 6 N (2 at 2.07 and 4 at 2.10 Å)."]}}